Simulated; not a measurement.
{"material": "amorphous Hf₀.₈Sc₀.₂O₁.₉ on monolayer WSe₂", "family": "amorphous insulators on monolayer channels", "design": {"channel": "WSe2", "host": "Hf", "guest": "Sc", "share": 0.2, "nitrogen": 0}, "what": "one cell of amorphous Hf₀.₈Sc₀.₂O₁.₉", "formula": "Hf24Sc6O57", "method": "Quenched from the melt with the learned potential PET-MAD, which also gave the vibrations, and relaxed with its cell in r²SCAN (our DFT code). The gap with vibrations is from one snapshot, so its difference from the gap at rest is noisy. A gap is at Γ. It passes over one filled level for every 20 anions, and up to as many empty ones that are spread over fewer than ten atoms. The optical permittivity is from r²SCAN in VASP.", "check_against_measurements": {"summary": "This method failed its check, against 20 barriers for holes by photoemission on MoS₂ and WS₂ of one or more layers. A change of insulator was 1.31 eV off (root mean square), where 0.5 was allowed and predicting no change gives 1.28. The values were 1.0 eV off, and the worst, one each of TiO₂ and ZnO, 2.5 eV. Three changes of channel on silica were 0.95 eV off, against 0.57. Six conduction edges by internal photoemission were from 0.4 eV too low to 1.4 eV too high. These figures are from before hydrogen was tethered to the anions in the melt. The channel's gap, which the barrier for electrons subtracts, is unchecked, as are the density, the permittivity and the bonds.", "properties": {}}, "caveats": ["By our own rule, a cell is partly crystallised if its cations' strongest Bragg peak is over half a perfect crystal's. Glassy ones have 0.15 to 0.4 of it, and some lie between.", "The hybrid's gaps of these glasses can miss those of real films by about 2 eV either way. Silica's is 9.9 eV against a measured 8.9 (Afanas'ev and Stesmans, 2000)."], "quench_ps": 14.1, "partly_crystallised": false, "density_g_cm3": 7.486, "optical_permittivity_zz": 3.74, "gap_ev": {"r2scan": 4.714, "hse06": 5.778, "dielectric_dependent_pbe0": 6.693, "dielectric_dependent_pbe0_with_vibrations": 6.474}, "cations": {"Hf": {"anions_around": 6.083, "median_bond_angstrom": 2.078}, "Sc": {"anions_around": 6.167, "median_bond_angstrom": 2.115}}, "largest_force_left_ev_angstrom": 0.02, "structure_from_learned_potential": {"lattice_angstrom": [[10.709, 0.0, 0.0], [0.0, 10.709, 0.0], [0.0, 0.0, 10.709]], "sites_fractional": [["O", 0.4839, 0.1232, 0.4024], ["Hf", 0.4722, 0.5184, 0.9645], ["O", 0.6662, 0.6393, 0.7032], ["O", 0.5127, 0.355, 0.7], ["Hf", 0.6338, 0.2608, 0.7933], ["O", 0.6573, 0.1344, 0.9493], ["O", 0.7135, 0.1384, 0.2102], ["O", 0.9685, 0.0845, 0.1382], ["Hf", 0.5469, 0.7703, 0.7665], ["O", 0.1251, 0.9233, 0.0849], ["Hf", 0.3286, 0.8176, 0.5092], ["Hf", 0.8345, 0.5645, 0.7484], ["O", 0.3923, 0.8777, 0.334], ["O", 0.9497, 0.6791, 0.6467], ["Sc", 0.6669, 0.2756, 0.0983], ["Hf", 0.6638, 0.9748, 0.2828], ["O", 0.7949, 0.9008, 0.1514], ["Hf", 0.3002, 0.9875, 0.19], ["O", 0.2335, 0.2377, 0.4587], ["O", 0.832, 0.91, 0.6827], ["O", 0.4598, 0.4112, 0.456], ["O", 0.1206, 0.7331, 0.8662], ["Hf", 0.0544, 0.6648, 0.4807], ["O", 0.1513, 0.9916, 0.3175], ["O", 0.2279, 0.702, 0.3857], ["Sc", 0.5023, 0.0475, 0.5759], ["Hf", 0.0526, 0.0693, 0.9678], ["O", 0.1472, 0.9748, 0.8239], ["O", 0.6429, 0.8883, 0.8829], ["O", 0.8245, 0.6499, 0.9174], ["O", 0.0229, 0.0039, 0.5994], ["Hf", 0.1501, 0.0754, 0.4805], ["Hf", 0.0239, 0.856, 0.7239], ["O", 0.8642, 0.0126, 0.3526], ["Hf", 0.8384, 0.0448, 0.5461], ["O", 0.4557, 0.6013, 0.8003], ["O", 0.2951, 0.1853, 0.1944], ["Hf", 0.5358, 0.5137, 0.6153], ["O", 0.9783, 0.5212, 0.382], ["O", 0.9441, 0.7136, 0.1301], ["O", 0.3082, 0.0034, 0.5507], ["O", 0.7823, 0.3846, 0.781], ["O", 0.9926, 0.497, 0.8355], ["Hf", 0.1896, 0.3504, 0.1169], ["O", 0.2513, 0.4137, 0.2915], ["O", 0.668, 0.9939, 0.4778], ["O", 0.9092, 0.1529, 0.8752], ["O", 0.7383, 0.5639, 0.2064], ["Sc", 0.7466, 0.7239, 0.1058], ["O", 0.1706, 0.5012, 0.5229], ["Hf", 0.6338, 0.4687, 0.3303], ["Hf", 0.3179, 0.5407, 0.4128], ["O", 0.3181, 0.8001, 0.105], ["O", 0.8387, 0.3405, 0.0706], ["O", 0.3176, 0.035, 0.9982], ["O", 0.972, 0.1976, 0.4579], ["O", 0.7835, 0.3499, 0.3095], ["O", 0.0546, 0.4863, 0.078], ["Hf", 0.4976, 0.0153, 0.9409], ["Hf", 0.0071, 0.6316, 0.9716], ["O", 0.5794, 0.3697, 0.9511], ["O", 0.11, 0.2496, 0.9769], ["Sc", 0.0876, 0.3635, 0.4213], ["Hf", 0.973, 0.8941, 0.22], ["Hf", 0.2431, 0.8561, 0.9388], ["Hf", 0.3949, 0.2642, 0.3386], ["O", 0.933, 0.9135, 0.9004], ["Hf", 0.7872, 0.0087, 0.8403], ["O", 0.315, 0.4573, 0.0288], ["O", 0.9808, 0.7932, 0.375], ["O", 0.1634, 0.7927, 0.6016], ["Sc", 0.9074, 0.4751, 0.2154], ["O", 0.6818, 0.5051, 0.5048], ["Sc", 0.9394, 0.3359, 0.9174], ["O", 0.5527, 0.6673, 0.0467], ["O", 0.4666, 0.5867, 0.2892], ["O", 0.494, 0.8599, 0.6154], ["O", 0.4112, 0.6429, 0.5503], ["Hf", 0.8898, 0.1905, 0.2721], ["Hf", 0.4684, 0.7484, 0.206], ["O", 0.6365, 0.7872, 0.2666], ["O", 0.5051, 0.1023, 0.766], ["O", 0.0348, 0.3141, 0.243], ["O", 0.7434, 0.1367, 0.685], ["O", 0.5352, 0.3395, 0.2246], ["O", 0.5103, 0.9758, 0.1391], ["O", 0.4104, 0.8579, 0.8621]]}, "structure_after_r2scan": {"lattice_angstrom": [[10.637, -0.053, 0.056], [-0.053, 11.032, -0.152], [0.056, -0.152, 10.334]], "sites_fractional": [["O", 0.4651, 0.1251, 0.4093], ["Hf", 0.4737, 0.5056, 0.9429], ["O", 0.6625, 0.6437, 0.7171], ["O", 0.4988, 0.3967, 0.7581], ["Hf", 0.6275, 0.2678, 0.8029], ["O", 0.6577, 0.1428, 0.9482], ["O", 0.7237, 0.1318, 0.2077], ["O", 0.9773, 0.0811, 0.1353], ["Hf", 0.5468, 0.7813, 0.7658], ["O", 0.1272, 0.9174, 0.0831], ["Hf", 0.3305, 0.8201, 0.5079], ["Hf", 0.827, 0.5513, 0.7271], ["O", 0.4005, 0.8756, 0.3324], ["O", 0.9412, 0.6804, 0.6394], ["Sc", 0.6748, 0.2768, 0.1136], ["Hf", 0.6628, 0.9721, 0.2678], ["O", 0.7953, 0.8923, 0.1411], ["Hf", 0.3091, 0.9898, 0.1928], ["O", 0.227, 0.2425, 0.4755], ["O", 0.8224, 0.9138, 0.6792], ["O", 0.4548, 0.4148, 0.48], ["O", 0.1138, 0.7303, 0.8608], ["Hf", 0.0553, 0.6652, 0.474], ["O", 0.1606, 0.9951, 0.3247], ["O", 0.2377, 0.6959, 0.374], ["Sc", 0.5023, 0.048, 0.576], ["Hf", 0.0663, 0.0688, 0.9617], ["O", 0.1493, 0.9641, 0.8153], ["O", 0.6359, 0.9047, 0.8839], ["O", 0.8232, 0.6329, 0.9106], ["O", 0.0188, 0.0005, 0.5982], ["Hf", 0.1551, 0.0774, 0.4931], ["Hf", 0.0129, 0.8539, 0.72], ["O", 0.8712, 0.007, 0.3483], ["Hf", 0.8359, 0.0467, 0.544], ["O", 0.4409, 0.6262, 0.8011], ["O", 0.2949, 0.1903, 0.1958], ["Hf", 0.5253, 0.5257, 0.6319], ["O", 0.9768, 0.5155, 0.3856], ["O", 0.9456, 0.7099, 0.1192], ["O", 0.3069, 0.9994, 0.5614], ["O", 0.7793, 0.3766, 0.7726], ["O", 0.9902, 0.4889, 0.8125], ["Hf", 0.1934, 0.3465, 0.1158], ["O", 0.2526, 0.4115, 0.2985], ["O", 0.6644, 0.0027, 0.4658], ["O", 0.9235, 0.1501, 0.8632], ["O", 0.7433, 0.5603, 0.2176], ["Sc", 0.7477, 0.7106, 0.1016], ["O", 0.1694, 0.5089, 0.5305], ["Hf", 0.6398, 0.4653, 0.3445], ["Hf", 0.3198, 0.5419, 0.4196], ["O", 0.3302, 0.8073, 0.0983], ["O", 0.847, 0.3349, 0.0626], ["O", 0.3056, 0.0364, 0.9969], ["O", 0.9652, 0.197, 0.4658], ["O", 0.7829, 0.3441, 0.3042], ["O", 0.0578, 0.4789, 0.0696], ["Hf", 0.4888, 0.0282, 0.936], ["Hf", 0.0069, 0.6177, 0.9593], ["O", 0.5912, 0.3691, 0.9729], ["O", 0.119, 0.2473, 0.969], ["Sc", 0.0872, 0.3653, 0.4321], ["Hf", 0.9734, 0.8901, 0.2117], ["Hf", 0.2403, 0.8497, 0.9329], ["Hf", 0.3889, 0.2678, 0.3486], ["O", 0.9322, 0.9204, 0.8991], ["Hf", 0.7873, 0.0174, 0.844], ["O", 0.322, 0.4516, 0.0275], ["O", 0.9857, 0.7893, 0.3668], ["O", 0.1597, 0.7921, 0.5953], ["Sc", 0.9096, 0.4651, 0.2113], ["O", 0.6889, 0.4956, 0.5319], ["Sc", 0.948, 0.3302, 0.9036], ["O", 0.5518, 0.6503, 0.0423], ["O", 0.4774, 0.576, 0.2972], ["O", 0.5007, 0.8655, 0.6084], ["O", 0.4147, 0.6532, 0.5525], ["Hf", 0.897, 0.1841, 0.2738], ["Hf", 0.4622, 0.7284, 0.2051], ["O", 0.6271, 0.788, 0.2497], ["O", 0.4906, 0.1265, 0.7663], ["O", 0.0378, 0.312, 0.2456], ["O", 0.732, 0.1356, 0.6863], ["O", 0.5393, 0.3347, 0.2459], ["O", 0.5086, 0.0027, 0.1367], ["O", 0.406, 0.8757, 0.8499]]}, "run_times": ["r²SCAN and HSE06 on the channel in our DFT code, 2 runs (3 to 12 atoms): 24 to 45 s each on 16 vCPUs (AMD EPYC, Intel Xeon).", "melt, quench and vibrations of the glass with PET-MAD, 6 runs (87 atoms): 2,039 to 2,196 s each on 4 vCPUs (AMD EPYC).", "r²SCAN relaxation of the glass in our DFT code, 6 runs (87 atoms): 123 to 295 s each on 16 vCPUs (AMD EPYC, Intel Xeon).", "levels of the glass in our DFT code, once with HSE06 and twice with dielectric-dependent PBE0, 6 runs (87 atoms): 292 to 955 s each on 16 vCPUs (AMD EPYC, Intel Xeon).", "melt and quench of the film with PET-MAD, 16 runs (128 atoms): 948 to 3,147 s each on 4 vCPUs (AMD EPYC, Intel Xeon).", "relaxation of the sheet on the film with PET-MAD and D3, 16 runs (164 atoms): 314 to 752 s each on 4 vCPUs (AMD EPYC, Intel Xeon).", "r²SCAN+rVV10 relaxation of the stack in our DFT code, 16 runs (164 atoms): 110 to 326 s each on 16 vCPUs (AMD EPYC, Intel Xeon)."]}